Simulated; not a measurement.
{"formula": "SrZn(SeO3)2", "space_group": "P2_1/c", "property": "vacancy", "of": {"defect": "Zn vacancy", "charge": 0}, "method": {"name": "r²SCAN supercell, relaxed in a fixed cell", "program": "dft", "known_error": "In 25 pure metals the vacancy's energy was 0.3 eV from the measured one on average and up to 1.1 eV off, and five vacancies other than O's in compounds with a gap were 0.2 to 1.1 eV too low; no alloy or metallic compound was checked, and of magnetic compounds only two oxides, whose O vacancies were 0.3 and 0.9 eV too high."}, "notes": ["Only the neutral defect was calculated, though in a crystal with a gap a charged one may cost less.", "The remaining notes are on the crystal's structure and ground state.", "The gap in r²SCAN is typically 20 to 30% too narrow, by our tests."], "values": {"formation_energy_with_its_atom_put_in_its_element_eV": null, "element_as": null, "change_of_net_moment_muB": null}, "structure": {"cell": {"a": 4.511, "b": 14.936, "c": 10.025, "beta": 111.47}, "sites": [["Sr", "4e", 0.215, 0.1172, 0.4562], ["Zn", "4e", 0.0065, 0.1495, 0.7716], ["Se", "4e", 0.1295, 0.6949, 0.4394], ["Se", "4e", 0.4718, 0.504, 0.7221], ["O", "4e", 0.0828, 0.2113, 0.9506], ["O", "4e", 0.1006, 0.5186, 0.727], ["O", "4e", 0.1589, 0.1839, 0.2211], ["O", "4e", 0.2246, 0.6938, 0.9263], ["O", "4e", 0.3326, 0.5363, 0.1099], ["O", "4e", 0.4192, 0.115, 0.752]], "relaxed_in": "r²SCAN", "starting_structure": "a measured one from the Crystallography Open Database"}, "ground_state": {"method": "r²SCAN", "program": "dft", "energy_above_hull_meV_per_atom": 0, "magnetic_order": "none"}, "notes_on_the_results": {"notes": ["Its energy isn't settled. Of the 89 atoms over 5.0 Å away, it moves 1 by more than the 0.5 Å that is allowed. The largest such move is O's 0.52 Å, so the supercell may be too small for it, or the crystal unstable. With the atom put back, the supercell doesn't return to the crystal's state, but stays 3.87 eV above it. In a supercell of 120 atoms that repeats every 10.8 Å, the calculation gave 6.11 eV for the vacancy, against hcp Zn (space group P6_3/mmc). Relaxed again without the vacancy, the supercell stays 3.87 eV above the undistorted crystal, so the vacancy is set against the undistorted one, with only 0.05 eV taken off for that. A lone vacancy's energy in this crystal may be very different, so nothing here counts as a value. A learned potential (PET-OMat) gave DFT its first guess. Four further starting structures for DFT had a new bond between two of the vacancy's anions. One of those gave the lowest form."]}, "run_times": {"this_property": ["The learned potential PET-OMat, relaxations of a supercell with a vacancy (119 atoms, 1 defect position): 7.7 min on 16 vCPUs (AMD EPYC).", "r²SCAN relaxation in a fixed cell, 10 runs (4 k-points): from 97 s (119 atoms, 9 steps) to 7.5 min (119 atoms, spin-polarised, 17 steps) on 16 vCPUs (AMD EPYC), summing to 34 min.", "r²SCAN single point, 21 runs: from 16 s (40 atoms, 24 k-points) to 2.1 min (119 atoms, 4 k-points, spin-polarised) on 16 vCPUs (AMD EPYC), summing to 24 min.", "r²SCAN single point (40 atoms, 12 k-points): 19 s on 4 vCPUs (AMD EPYC).", "Together these used 17 vCPU-hours.", "Its runs, timed or not, include those on the perfect crystal, but not any shared ones behind its element's energy."]}}